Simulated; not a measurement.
{"formula": "YIrO5", "space_group": "C2/c", "property": "surface energy and work function", "of": {"face": "(1 0 0)", "termination": "O, with O at 1.65 Å and YIrO at 1.77 Å beneath it as cut"}, "method": {"name": "r²SCAN on a slab", "program": "dft", "known_error": "In our r²SCAN tests, work functions were 0.2 eV too low on average and up to 0.7 (37 faces of 16 crystals), and five elements' mean surface energies within 21% of measurement; compounds' are untested."}, "notes": ["The surface stress is rough: in our test on one face of a metal, it went from 0.8 to 1.9 N/m with the mesh and the thickness.", "The cut breaks 8.4 Y–O (2.31 Å) bonds per nm², for the two new faces together.", "The slab is bare and stoichiometric. A learned potential (PET-OMat) chose its cut and starting positions, from which r²SCAN relaxed it. A reconstruction may have been missed, and no other thickness was tried.", "The values leave out spin–orbit coupling."], "structure": {"cell": {"a": 8.935, "b": 6.467, "c": 7.369, "beta": 114.21}, "sites": [["Y", "4e", 0, 0.4595, 0.25], ["Ir", "4a", 0, 0, 0], ["O", "4e", 0, 0.1008, 0.25], ["O", "8f", 0.0141, 0.2964, 0.9686], ["O", "8f", 0.2168, 0.0178, 0.6125]], "relaxed_in": "r²SCAN", "starting_structure": "a calculated one from the Alexandria database", "slab": {"atoms": 42, "thickness_A": 12.2, "surface_cell": {"a": 6.47, "b": 7.37, "gamma": 90.0}}}, "values": {"surface_energy_J_per_m2": 0.48, "work_function_eV": 6.21, "tensile_surface_stress_averaged_over_directions_N_per_m": 0.0, "outer_atoms_move_out_from_slab_middle_A": {"O": -0.01}}, "ground_state": {"method": "r²SCAN", "program": "dft", "energy_above_hull_meV_per_atom": 135, "magnetic_order": "none"}, "notes_on_the_results": {"notes": ["The remaining notes are on the crystal's structure and ground state.", "Spin–orbit coupling takes the ground state's density of states at the Fermi level from 0.43 to 0.32 per eV per atom."]}, "run_times": {"this_property": ["The learned potential PET-OMat, first guess at the structure, which DFT may not use (14 atoms): 8 s on 4 vCPUs (AMD EPYC).", "The learned potential PET-OMat, screening and relaxations of candidate slabs, 3 runs (at most 112 atoms): from 2.1 min (1 face) to 14 min (15 faces) on 16 vCPUs, summing to 20 min.", "r²SCAN relaxation in a fixed cell, 6 runs (cell with vacuum): from 32 s (28 atoms, 49 k-points, 6 steps) to 2.6 min (84 atoms, 20 k-points, 10 steps) on 16 vCPUs, summing to 11 min.", "r²SCAN single point, 2 runs: 2.8 min (14 atoms, 1,152 k-points) and 3.2 min (42 atoms, 72 k-points, cell with vacuum) on 4 vCPUs (Intel Xeon 6975P-C).", "r²SCAN single point, 8 runs: from 18 s (14 atoms, 10×10×10 k-mesh) to 3.4 min (84 atoms, 40 k-points, cell with vacuum) on 16 vCPUs, summing to 11 min.", "r²SCAN single point (14 atoms, 1,040 k-points): 4 s on one H100 GPU.", "Together these used 12 vCPU-hours and 4 s of an H100.", "These runs were for 6 cuts of its faces together."]}}